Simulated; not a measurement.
{"formula": "PrAs", "space_group": "Fm-3m", "property": "orbital make-up of the electronic states", "method": {"name": "r²SCAN+rVV10, with Löwdin's projections of the states", "program": "our DFT code", "known_error": "In our tests on 61 crystals, our DFT code and VASP agreed within 0.05 eV on a centre and 1 point on a share nine times in ten, but another choice of orbitals often changes a share by 10 to 60% of itself, and typically moves a centre by 0.1 eV, or by 0.3 for an early metal's d and 0.7 for a metal's p."}, "notes": ["Our DFT code projects the states on free atoms' orbitals, made orthogonal by Löwdin's method, and our own script averages over energy, so counts and shares are approximate.", "A shell's centre is the mean energy of the middle 80% of its filled states, over all its element's atoms, and its marks are the means around their 10% and 90% points. Its count includes its share of the bonds, so a formally empty shell has one too.", "Energies are from the Fermi level, and states are counted down to −17 eV. A shell may have gaps between its marks, so its centre is a mean and needn't be a level. Weight in a distant band can pull a mark far out, and the centre too.", "Densities of states are of both spins, and are converged to about 5%, except beside narrow peaks and in dips. Those at the Fermi level are averaged over about 0.1 eV, so beside a steep edge they take in its tail.", "The rest of the states lies in shells that aren't named, such as most elements' outer s, or in no orbital, as between the atoms. Most metals' empty p shells aren't projected on, so their neighbours' counts and shares take in part of that weight.", "The d shell of Pr is wide enough to take in part of the neighbours' states, so its weight in the filled states and at the Fermi level can be too high.", "The remaining notes are on the crystal's structure and ground state.", "Pr is calculated as trivalent, with its 4f electrons held in the core, so their moment and levels are left out. Its PAW file is pslibrary's, regenerated with an added f projector that was set by agreement with VASP."], "structure": {"cell": {"a": 6.068}, "sites": [["Pr", "4a", 0, 0, 0], ["As", "4b", 0.5, 0.5, 0.5]], "relaxed_in": "r²SCAN+rVV10", "starting_structure": "a measured one from the Crystallography Open Database"}, "values": {"filled_shells": {"Pr 5d": {"electrons_per_atom": 2.0, "centre_eV": null, "lower_mark_eV": null, "upper_mark_eV": -1.1}, "As 4s": {"electrons_per_atom": 1.5, "centre_eV": -9.93, "lower_mark_eV": -10.3, "upper_mark_eV": -9.6}, "As 4p": {"electrons_per_atom": 3.9, "centre_eV": -1.89, "lower_mark_eV": -3.0, "upper_mark_eV": -0.9}}, "states_at_the_fermi_level_per_eV_per_atom": 0.088, "mean_states_per_eV_per_atom_in_ranges_from_the_fermi_level": {"−1.5 to 0 eV": 0.51, "−0.3 to 0 eV": 0.083, "0 to 0.3 eV": 0.086, "0 to 1.5 eV": 0.2}, "shares_at_the_fermi_level_percent": {"As 4p": 52, "Pr 5d": 45, "the rest": 2}, "states_at_the_fermi_level_per_eV_per_atom_of_its_element": {"Pr 5d": 0.08, "As 4s": 0.0, "As 4p": 0.093}}, "ground_state": {"method": "r²SCAN+rVV10", "program": "our DFT code", "energy_above_hull_meV_per_atom": 0, "magnetic_order_without_4f_moments": "none"}, "notes_on_the_results": {"notes": ["Part of Pr 5d lies far down, among the s bands, which pull its lower mark down to −7.9 eV, and can pull its centre too, which comes out at −2.32 eV, so neither is given as a value.", "Within 1.5 eV of the Fermi level the density of states, per eV and atom and averaged over about 0.1 eV, is highest (1.27) at the lower end of that range. Within 1.5 eV of the Fermi level it is lowest (0.079) at −0.05 eV."]}, "run_times": {"this_property": ["Our DFT code, r²SCAN+rVV10 single point with density of states (2 atoms, 10×10×10 k-mesh, 19×19×19 k-mesh for the density of states): 10 s on 4 vCPUs (AMD EPYC)."]}}